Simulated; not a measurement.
{"formula": "Hf6RhGa2", "space_group": "P-62m", "property": "plasma frequency and Fermi velocity", "method": {"name": "r²SCAN", "program": "The DFT code and BoltzTraP2 26.3.1", "known_error": "In our tests on 28 metals, its plasma frequencies missed the measured ones by 13% in the median and were mostly too high, most of all in the magnets Fe and FeSn, at 1.7 and 2.6 times the measured."}, "notes": ["BoltzTraP2 interpolated the bands from 132 irreducible k-points. The sums over the Fermi surface are at 300 K, without spin–orbit coupling. The plasma frequency is Drude's, unscreened. All electrons are taken to have one mean free path λ, which isn't calculated. Correlations that make electrons heavier are left out."], "structure": {"cell": {"a": 7.825, "c": 3.332}, "sites": [["Hf", "3f", 0.4016, 0, 0], ["Hf", "3g", 0.7385, 0, 0.5], ["Rh", "1a", 0, 0, 0], ["Ga", "2d", "1/3", "2/3", 0.5]], "relaxed_in": "r²SCAN", "starting_structure": "a calculated one from the Alexandria database"}, "values": {"plasma_frequency_eV": 3.78, "rms_fermi_velocity_1e5_m_per_s": 3.36, "resistivity_times_mean_free_path_1e-16_ohm_m2": 13.0, "lowest_plasma_frequency_eV": 2.31, "highest_plasma_frequency_eV": 5.67, "resistivity_times_mean_free_path_along_best_axis_1e-16_ohm_m2": 6.85, "resistivity_times_mean_free_path_along_worst_axis_1e-16_ohm_m2": 23.7}, "ground_state": {"method": "r²SCAN", "program": "dft", "energy_above_hull_meV_per_atom": 23, "magnetic_order": "none"}, "notes_on_the_results": {"notes": ["The plasma frequency is 2.31 eV in the ab plane and 5.67 along c, with a root mean square of 3.78. On their own k-mesh, these sums have 0.95 states per eV and atom at the Fermi level.", "The resistivity times λ is 23.7 × 10⁻¹⁶ Ω m² in the ab plane and 6.85 along c, with a harmonic mean of 13.0."]}, "run_times": {"this_property": ["r²SCAN single point with band energies (9 atoms, 300 k-points, bands at 56 k-points): 29 s on 4 vCPUs (AMD EPYC).", "r²SCAN single point with band energies, 2 runs (9 atoms, 300 k-points): 13 s (bands at 132 k-points) and 31 s (bands at 320 k-points) on 16 vCPUs (AMD EPYC).", "BoltzTraP2, band interpolation and Boltzmann transport, 2 runs (9 atoms, 9 bands): 3 s (56 irreducible k-points) and 4 s (132 irreducible k-points) on 4 vCPUs (AMD EPYC).", "Together these used 14 vCPU-minutes."]}}